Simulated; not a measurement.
{"material": "amorphous Ge₀.₅Si₀.₅O₁.₂₂N₀.₅₂ on 4H-SiC", "family": "amorphous insulators on GaN and silicon carbide", "design": {"channel": "4H-SiC", "host": "Si", "guest": "Ge", "share": 0.5, "nitrogen": 0.3}, "what": "one periodic stack of amorphous Ge₀.₅Si₀.₅O₁.₂₂N₀.₅₂ and 4H-SiC(0001), with two interfaces", "formula": "C120Ge20H24N24O56Si140", "method": "Quenched from the melt with the learned potential PET-MAD, and partly relaxed in r²SCAN with the channel's inner planes held. The barriers use this stack's line-up, HSE06 edges for the channel, and dielectric-dependent PBE0 edges for the vibrating glass. The channel is two mirrored halves, whose backs are capped with hydrogen and face each other across a gap.", "check_against_measurements": {"summary": "Barriers for holes were compared with 18 photoemission values from three groups, mostly of simple oxides on GaN. A change of insulator within one group's values was 0.63 eV off, against 1.03 eV for predicting no change, but among the metal oxides alone it was hardly better than predicting no change. Barriers for electrons failed the same check (1.6 eV off, no better than no change), and oxynitrides, the interface's own dipole and the other properties are unchecked.", "properties": {"barrier for holes": {"bar": "missed, with an error in a change of 0.63 eV, where 0.5 was allowed and predicting no change gives 1.03", "least_change_taken_as_resolved": "0.65 eV"}}, "failed": {"barrier for electrons": "an error in a change of 1.63 eV, against a bar of 0.50 and 1.60 for predicting no change"}}, "known_limit": "Against 12 measured cases on GaN and SiC, ten of this method's conduction edges were within about 0.8 eV, as often high as low. MgO's was about 3 eV too low, and that of an oxide of Al and Ti 1.5 eV too high. So a change in the barrier for electrons between insulators was no better than predicting none.", "caveats": ["By our own rule, a cell is partly crystallised if its cations' strongest Bragg peak is over half a perfect crystal's. Glassy ones have 0.15 to 0.4 of it, and some lie between.", "The hybrid's gaps of these glasses can miss those of real films by about 2 eV either way. Silica's is 9.9 eV against a measured 8.9 (Afanas'ev and Stesmans, 2000), and MgO's barriers on GaN are 2.3 eV for holes and 0.1 for electrons, against a measured 1.2 and 2.8 (Supardan and colleagues, 2019)."], "against_photoemission": "This very pair wasn't compared. In the check's SiO₂ on 4H-SiC, the insulator's conduction edge over the channel's valence edge is 0.13 eV above one group's measured value, and the barrier for holes is 0.88 eV above one group's measured value. Nitrogen moves the valence edge, and this design may miss by another amount.", "quench_ps": 13.8, "partly_crystallised": false, "strongest_bragg_peak_of_the_cations": 0.217, "barriers_ev": {"electrons": 1.184, "holes": 1.103}, "r2scan_gap_at_one_k_point_ev": 0.038, "largest_force_left_ev_angstrom": 0.039, "structure_from_learned_potential": {"lattice_angstrom": [[9.228, 5.328, 0.0], [-9.228, 5.328, 0.0], [0.0, 0.0, 46.354]], "sites_fractional": [["Si", 0.0032, 0.5062, 0.5908], ["Si", 0.1766, 0.838, 0.5935], ["Si", 0.0113, 0.004, 0.5928], ["Si", 0.1584, 0.3292, 0.5926], ["Si", 0.338, 0.6727, 0.5927], ["Si", 0.337, 0.1741, 0.5904], ["Si", 0.5078, 0.5098, 0.5932], ["Si", 0.6729, 0.8419, 0.5898], ["Si", 0.4988, 0.0047, 0.5922], ["Si", 0.665, 0.3341, 0.5909], ["Si", 0.8353, 0.6694, 0.5916], ["Si", 0.8335, 0.1761, 0.5889], ["C", 0.1719, 0.6709, 0.5774], ["C", 0.3346, 0.0048, 0.5773], ["C", 0.1697, 0.1705, 0.577], ["C", 0.3337, 0.5008, 0.5805], ["C", 0.5032, 0.8393, 0.5778], ["C", 0.5031, 0.3413, 0.5774], ["C", 0.671, 0.6729, 0.5773], ["C", 0.8427, 0.0085, 0.5783], ["C", 0.6639, 0.1679, 0.5766], ["C", 0.8329, 0.501, 0.5776], ["C", 0.005, 0.8351, 0.5788], ["C", 0.0027, 0.3402, 0.5766], ["Si", 0.1678, 0.6676, 0.5373], ["Si", 0.3329, 0.0002, 0.5372], ["Si", 0.167, 0.1671, 0.537], ["Si", 0.3331, 0.4998, 0.5383], ["Si", 0.5, 0.8346, 0.5372], ["Si", 0.5004, 0.3351, 0.5371], ["Si", 0.6673, 0.6672, 0.537], ["Si", 0.8357, 0.0014, 0.5372], ["Si", 0.6653, 0.1665, 0.5366], ["Si", 0.833, 0.4999, 0.5371], ["Si", 0.0014, 0.8338, 0.5378], ["Si", 0.0012, 0.3351, 0.5366], ["C", 0.1667, 0.5, 0.5234], ["C", 0.3333, 0.8333, 0.5234], ["C", 0.1667, 1.0, 0.5234], ["C", 0.3333, 0.3333, 0.5234], ["C", 0.5, 0.6667, 0.5234], ["C", 0.5, 0.1667, 0.5234], ["C", 0.6667, 0.5, 0.5234], ["C", 0.8333, 0.8333, 0.5234], ["C", 0.6667, 1.0, 0.5234], ["C", 0.8333, 0.3333, 0.5234], ["C", 0.0, 0.6667, 0.5234], ["C", 0.0, 0.1667, 0.5234], ["Si", 0.1667, 0.5, 0.4826], ["Si", 0.3333, 0.8333, 0.4826], ["Si", 0.1667, 1.0, 0.4826], ["Si", 0.3333, 0.3333, 0.4826], ["Si", 0.5, 0.6667, 0.4826], ["Si", 0.5, 0.1667, 0.4826], ["Si", 0.6667, 0.5, 0.4826], ["Si", 0.8333, 0.8333, 0.4826], ["Si", 0.6667, 1.0, 0.4826], ["Si", 0.8333, 0.3333, 0.4826], ["Si", 0.0, 0.6667, 0.4826], ["Si", 0.0, 0.1667, 0.4826], ["C", 0.1667, 0.6667, 0.469], ["C", 0.3333, 0.0, 0.469], ["C", 0.1667, 0.1667, 0.469], ["C", 0.3333, 0.5, 0.469], ["C", 0.5, 0.8333, 0.469], ["C", 0.5, 0.3333, 0.469], ["C", 0.6667, 0.6667, 0.469], ["C", 0.8333, 0.0, 0.469], ["C", 0.6667, 0.1667, 0.469], ["C", 0.8333, 0.5, 0.469], ["C", 0.0, 0.8333, 0.469], ["C", 0.0, 0.3333, 0.469], ["Si", 0.1667, 0.6667, 0.4282], ["Si", 0.3333, 0.0, 0.4282], ["Si", 0.1667, 0.1667, 0.4282], ["Si", 0.3333, 0.5, 0.4282], ["Si", 0.5, 0.8333, 0.4282], ["Si", 0.5, 0.3333, 0.4282], ["Si", 0.6667, 0.6667, 0.4282], ["Si", 0.8333, 0.0, 0.4282], ["Si", 0.6667, 0.1667, 0.4282], ["Si", 0.8333, 0.5, 0.4282], ["Si", 0.0, 0.8333, 0.4282], ["Si", 0.0, 0.3333, 0.4282], ["C", 1.0, 0.5, 0.4148], ["C", 0.1667, 0.8333, 0.4148], ["C", 0.0, 0.0, 0.4148], ["C", 0.1667, 0.3333, 0.4148], ["C", 0.3333, 0.6667, 0.4148], ["C", 0.3333, 0.1667, 0.4148], ["C", 0.5, 0.5, 0.4148], ["C", 0.6667, 0.8333, 0.4148], ["C", 0.5, 1.0, 0.4148], ["C", 0.6667, 0.3333, 0.4148], ["C", 0.8333, 0.6667, 0.4148], ["C", 0.8333, 0.1667, 0.4148], ["Si", 1.0, 0.5, 0.3739], ["Si", 0.1667, 0.8333, 0.3739], ["Si", 0.0, 0.0, 0.3739], ["Si", 0.1667, 0.3333, 0.3739], ["Si", 0.3333, 0.6667, 0.3739], ["Si", 0.3333, 0.1667, 0.3739], ["Si", 0.5, 0.5, 0.3739], ["Si", 0.6667, 0.8333, 0.3739], ["Si", 0.5, 1.0, 0.3739], ["Si", 0.6667, 0.3333, 0.3739], ["Si", 0.8333, 0.6667, 0.3739], ["Si", 0.8333, 0.1667, 0.3739], ["C", 0.1667, 0.6667, 0.3603], ["C", 0.3333, 0.0, 0.3603], ["C", 0.1667, 0.1667, 0.3603], ["C", 0.3333, 0.5, 0.3603], ["C", 0.5, 0.8333, 0.3603], ["C", 0.5, 0.3333, 0.3603], ["C", 0.6667, 0.6667, 0.3603], ["C", 0.8333, 0.0, 0.3603], ["C", 0.6667, 0.1667, 0.3603], ["C", 0.8333, 0.5, 0.3603], ["C", 0.0, 0.8333, 0.3603], ["C", 0.0, 0.3333, 0.3603], ["H", 0.1667, 0.6667, 0.3372], ["H", 0.3333, 0.0, 0.3372], ["H", 0.1667, 0.1667, 0.3372], ["H", 0.3333, 0.5, 0.3372], ["H", 0.5, 0.8333, 0.3372], ["H", 0.5, 0.3333, 0.3372], ["H", 0.6667, 0.6667, 0.3372], ["H", 0.8333, 0.0, 0.3372], ["H", 0.6667, 0.1667, 0.3372], ["H", 0.8333, 0.5, 0.3372], ["H", 0.0, 0.8333, 0.3372], ["H", 0.0, 0.3333, 0.3372], ["Si", 0.0011, 0.5098, 0.0002], ["Si", 0.1728, 0.8384, 0.0012], ["Si", 0.9955, 0.9968, 0.0028], ["Si", 0.1622, 0.3265, 0.9982], ["Si", 0.332, 0.6708, 0.9991], ["Si", 0.3323, 0.1706, 0.9994], ["Si", 0.4983, 0.5082, 0.9965], ["Si", 0.667, 0.8368, 0.0026], ["Si", 0.5024, 0.0035, 0.0037], ["Si", 0.6597, 0.3283, 0.9976], ["Si", 0.8272, 0.6585, 0.9993], ["Si", 0.8303, 0.1676, 0.0013], ["C", 0.1698, 0.6712, 0.0144], ["C", 0.3363, 0.0065, 0.0142], ["C", 0.1648, 0.1659, 0.0143], ["C", 0.3288, 0.4999, 0.0107], ["C", 0.4976, 0.8327, 0.015], ["C", 0.4971, 0.3395, 0.0119], ["C", 0.6656, 0.6679, 0.0129], ["C", 0.8327, 0.0025, 0.0155], ["C", 0.6665, 0.1679, 0.015], ["C", 0.8297, 0.4959, 0.0137], ["C", 0.999, 0.8289, 0.0128], ["C", 0.0003, 0.3368, 0.0113], ["Si", 0.1674, 0.6675, 0.0547], ["Si", 0.334, 0.0017, 0.0549], ["Si", 0.167, 0.1673, 0.0546], ["Si", 0.3326, 0.4996, 0.0532], ["Si", 0.4991, 0.8326, 0.0552], ["Si", 0.4997, 0.3353, 0.0532], ["Si", 0.6663, 0.6658, 0.054], ["Si", 0.8331, 0.0006, 0.0554], ["Si", 0.6668, 0.1674, 0.055], ["Si", 0.8323, 0.4989, 0.054], ["Si", 0.9996, 0.8316, 0.0542], ["Si", 0.0003, 0.3341, 0.0537], ["C", 0.1667, 0.5, 0.0678], ["C", 0.3333, 0.8333, 0.0678], ["C", 0.1667, 1.0, 0.0678], ["C", 0.3333, 0.3333, 0.0678], ["C", 0.5, 0.6667, 0.0678], ["C", 0.5, 0.1667, 0.0678], ["C", 0.6667, 0.5, 0.0678], ["C", 0.8333, 0.8333, 0.0678], ["C", 0.6667, 1.0, 0.0678], ["C", 0.8333, 0.3333, 0.0678], ["C", 0.0, 0.6667, 0.0678], ["C", 0.0, 0.1667, 0.0678], ["Si", 0.1667, 0.5, 0.1086], ["Si", 0.3333, 0.8333, 0.1086], ["Si", 0.1667, 1.0, 0.1086], ["Si", 0.3333, 0.3333, 0.1086], ["Si", 0.5, 0.6667, 0.1086], ["Si", 0.5, 0.1667, 0.1086], ["Si", 0.6667, 0.5, 0.1086], ["Si", 0.8333, 0.8333, 0.1086], ["Si", 0.6667, 1.0, 0.1086], ["Si", 0.8333, 0.3333, 0.1086], ["Si", 0.0, 0.6667, 0.1086], ["Si", 0.0, 0.1667, 0.1086], ["C", 0.1667, 0.6667, 0.1222], ["C", 0.3333, 0.0, 0.1222], ["C", 0.1667, 0.1667, 0.1222], ["C", 0.3333, 0.5, 0.1222], ["C", 0.5, 0.8333, 0.1222], ["C", 0.5, 0.3333, 0.1222], ["C", 0.6667, 0.6667, 0.1222], ["C", 0.8333, 0.0, 0.1222], ["C", 0.6667, 0.1667, 0.1222], ["C", 0.8333, 0.5, 0.1222], ["C", 0.0, 0.8333, 0.1222], ["C", 0.0, 0.3333, 0.1222], ["Si", 0.1667, 0.6667, 0.163], ["Si", 0.3333, 0.0, 0.163], ["Si", 0.1667, 0.1667, 0.163], ["Si", 0.3333, 0.5, 0.163], ["Si", 0.5, 0.8333, 0.163], ["Si", 0.5, 0.3333, 0.163], ["Si", 0.6667, 0.6667, 0.163], ["Si", 0.8333, 0.0, 0.163], ["Si", 0.6667, 0.1667, 0.163], ["Si", 0.8333, 0.5, 0.163], ["Si", 0.0, 0.8333, 0.163], ["Si", 0.0, 0.3333, 0.163], ["C", 1.0, 0.5, 0.1764], ["C", 0.1667, 0.8333, 0.1764], ["C", 0.0, 0.0, 0.1764], ["C", 0.1667, 0.3333, 0.1764], ["C", 0.3333, 0.6667, 0.1764], ["C", 0.3333, 0.1667, 0.1764], ["C", 0.5, 0.5, 0.1764], ["C", 0.6667, 0.8333, 0.1764], ["C", 0.5, 1.0, 0.1764], ["C", 0.6667, 0.3333, 0.1764], ["C", 0.8333, 0.6667, 0.1764], ["C", 0.8333, 0.1667, 0.1764], ["Si", 1.0, 0.5, 0.2173], ["Si", 0.1667, 0.8333, 0.2173], ["Si", 0.0, 0.0, 0.2173], ["Si", 0.1667, 0.3333, 0.2173], ["Si", 0.3333, 0.6667, 0.2173], ["Si", 0.3333, 0.1667, 0.2173], ["Si", 0.5, 0.5, 0.2173], ["Si", 0.6667, 0.8333, 0.2173], ["Si", 0.5, 1.0, 0.2173], ["Si", 0.6667, 0.3333, 0.2173], ["Si", 0.8333, 0.6667, 0.2173], ["Si", 0.8333, 0.1667, 0.2173], ["C", 0.1667, 0.6667, 0.2309], ["C", 0.3333, 0.0, 0.2309], ["C", 0.1667, 0.1667, 0.2309], ["C", 0.3333, 0.5, 0.2309], ["C", 0.5, 0.8333, 0.2309], ["C", 0.5, 0.3333, 0.2309], ["C", 0.6667, 0.6667, 0.2309], ["C", 0.8333, 0.0, 0.2309], ["C", 0.6667, 0.1667, 0.2309], ["C", 0.8333, 0.5, 0.2309], ["C", 0.0, 0.8333, 0.2309], ["C", 0.0, 0.3333, 0.2309], ["H", 0.1667, 0.6667, 0.254], ["H", 0.3333, 0.0, 0.254], ["H", 0.1667, 0.1667, 0.254], ["H", 0.3333, 0.5, 0.254], ["H", 0.5, 0.8333, 0.254], ["H", 0.5, 0.3333, 0.254], ["H", 0.6667, 0.6667, 0.254], ["H", 0.8333, 0.0, 0.254], ["H", 0.6667, 0.1667, 0.254], ["H", 0.8333, 0.5, 0.254], ["H", 0.0, 0.8333, 0.254], ["H", 0.0, 0.3333, 0.254], ["N", 0.8427, 0.6653, 0.6286], ["O", 0.1101, 0.0072, 0.736], ["O", 0.3739, 0.9136, 0.9173], ["N", 0.5753, 0.7689, 0.7269], ["O", 0.806, 0.1443, 0.9659], ["O", 0.779, 0.185, 0.8582], ["Ge", 0.012, 0.6759, 0.6419], ["N", 0.0195, 0.7994, 0.7849], ["N", 0.7177, 0.5248, 0.7757], ["N", 0.2638, 0.9376, 0.8381], ["Ge", 0.9697, 0.4052, 0.7909], ["N", 0.6027, 0.2032, 0.9041], ["Si", 0.708, 0.0118, 0.8515], ["O", 0.1318, 0.2584, 0.7255], ["N", 0.2932, 0.7397, 0.6864], ["Ge", 0.0197, 0.8239, 0.7455], ["Ge", 0.6888, 0.6252, 0.652], ["O", 0.6868, 0.8505, 0.6242], ["Ge", 0.3808, 0.5868, 0.9369], ["Si", 0.7202, 0.3927, 0.7575], ["Si", 0.5696, 0.8396, 0.7603], ["O", 0.4037, 0.3083, 0.7166], ["O", 0.5475, 0.0463, 0.8079], ["N", 0.7336, 0.7835, 0.6744], ["O", 0.5457, 0.2501, 0.8458], ["O", 0.0016, 0.5165, 0.6257], ["N", 0.3418, 0.1859, 0.6279], ["N", 0.1171, 0.2804, 0.6285], ["O", 0.9995, 0.1084, 0.7728], ["Ge", 0.8348, 0.8512, 0.8467], ["O", 0.8461, 0.4408, 0.9255], ["O", 0.2121, 0.8588, 0.9661], ["O", 0.6391, 0.4925, 0.6774], ["N", 0.5195, 0.9716, 0.8639], ["O", 0.2343, 0.5003, 0.9116], ["O", 0.8629, 0.2205, 0.7985], ["Si", 0.6583, 0.8238, 0.9039], ["Ge", 0.984, 0.5167, 0.8538], ["Ge", 0.2923, 0.6298, 0.7801], ["O", 0.1296, 0.7713, 0.7287], ["O", 0.305, 0.1544, 0.964], ["O", 0.208, 0.211, 0.6755], ["Ge", 0.2849, 0.7659, 0.8455], ["O", 0.5073, 0.9839, 0.9663], ["Si", 0.9274, 0.5912, 0.943], ["N", 0.8264, 0.997, 0.8263], ["O", 0.3243, 0.0227, 0.7781], ["O", 0.8155, 0.4622, 0.8702], ["Ge", 0.6889, 0.2809, 0.8693], ["Si", 0.5319, 0.0191, 0.9006], ["O", 0.8597, 0.0646, 0.6607], ["Ge", 0.456, 0.0645, 0.838], ["Si", 0.1205, 0.6696, 0.7019], ["Si", 0.9504, 0.2282, 0.6467], ["O", 0.6683, 0.8604, 0.9676], ["O", 0.5095, 0.1898, 0.6759], ["Ge", 0.2026, 0.8747, 0.7998], ["Ge", 0.857, 0.6268, 0.7999], ["O", 0.5915, 0.2296, 0.7663], ["N", 0.2574, 0.738, 0.8057], ["Ge", 0.3771, 0.8353, 0.6509], ["Si", 0.343, 0.8533, 0.9499], ["O", 0.8439, 0.7398, 0.7309], ["Ge", 0.7554, 0.8183, 0.713], ["Si", 0.6678, 0.3409, 0.9299], ["Si", 0.2704, 0.3235, 0.7032], ["Si", 0.8577, 0.0689, 0.7923], ["Si", 0.494, 0.0653, 0.7756], ["N", 0.9423, 0.5204, 0.8162], ["O", 0.4825, 0.7094, 0.784], ["O", 0.7293, 0.9454, 0.7727], ["O", 0.0504, 0.0148, 0.6278], ["N", 0.6481, 0.9719, 0.9178], ["O", 0.3579, 0.6919, 0.6273], ["O", 0.0033, 0.669, 0.679], ["N", 0.8076, 0.626, 0.9629], ["O", 0.9727, 0.8724, 0.8711], ["O", 0.8306, 0.208, 0.6228], ["Ge", 0.3903, 0.6732, 0.7102], ["O", 0.796, 0.6939, 0.8288], ["O", 0.8738, 0.0083, 0.7202], ["O", 0.2942, 0.6536, 0.7428], ["O", 0.0152, 0.7349, 0.9227], ["O", 0.1524, 0.4498, 0.7865], ["O", 0.0577, 0.5089, 0.7139], ["O", 0.6341, 0.3099, 0.6256], ["O", 0.0924, 0.0448, 0.916], ["O", 0.503, 0.9472, 0.7552], ["O", 0.0221, 0.5575, 0.9662], ["O", 0.5349, 0.5374, 0.6279], ["Si", 0.671, 0.9997, 0.953], ["O", 0.3341, 0.4943, 0.6972], ["Ge", 0.1409, 0.1291, 0.9495], ["Si", 0.0247, 0.0956, 0.7384], ["N", 0.1854, 0.8246, 0.6305], ["O", 0.7009, 0.3814, 0.722], ["O", 0.1564, 0.2979, 0.9623], ["O", 0.9824, 0.3435, 0.6711], ["N", 0.3367, 0.696, 0.961], ["Si", 0.2089, 0.5475, 0.879], ["Ge", 0.5606, 0.3411, 0.6986], ["Ge", 0.9241, 0.3245, 0.7088], ["O", 0.5583, 0.8948, 0.6682], ["O", 0.9891, 0.995, 0.9678], ["O", 0.5016, 0.6839, 0.9094], ["N", 0.6298, 0.2882, 0.9635], ["N", 0.7054, 0.8703, 0.8699], ["N", 0.5068, 0.5499, 0.9592], ["Ge", 0.9598, 0.8543, 0.9086], ["O", 0.625, 0.4646, 0.9192], ["N", 0.1385, 0.6671, 0.8725], ["Si", 0.4914, 0.1742, 0.6413], ["O", 0.8834, 0.4097, 0.7594], ["Si", 0.1848, 0.1716, 0.6415], ["Si", 0.6715, 0.6061, 0.9396], ["Si", 0.7088, 0.9114, 0.657], ["N", 0.7676, 0.771, 0.92], ["N", 0.4811, 0.016, 0.629], ["O", 0.3527, 0.6451, 0.8585], ["O", 0.0682, 0.4083, 0.8636]]}, "structure_after_r2scan": {"lattice_angstrom": [[9.228, 5.328, 0.0], [-9.228, 5.328, 0.0], [0.0, 0.0, 46.354]], "sites_fractional": [["Si", 0.0008, 0.5019, 0.5907], ["Si", 0.1713, 0.8359, 0.5921], ["Si", 0.0088, 0.0005, 0.5919], ["Si", 0.1577, 0.3263, 0.5924], ["Si", 0.3371, 0.6708, 0.5928], ["Si", 0.3358, 0.1709, 0.5899], ["Si", 0.5055, 0.5062, 0.5929], ["Si", 0.6719, 0.8388, 0.59], ["Si", 0.4966, 0.9996, 0.592], ["Si", 0.6629, 0.33, 0.5908], ["Si", 0.8316, 0.6643, 0.5912], ["Si", 0.8318, 0.1721, 0.589], ["C", 0.1702, 0.667, 0.5775], ["C", 0.3332, 0.0017, 0.5771], ["C", 0.1685, 0.1676, 0.5768], ["C", 0.3317, 0.4983, 0.5807], ["C", 0.5022, 0.8358, 0.578], ["C", 0.5017, 0.3386, 0.5774], ["C", 0.6685, 0.6698, 0.5775], ["C", 0.8404, 0.0052, 0.5782], ["C", 0.6625, 0.1645, 0.5769], ["C", 0.8312, 0.4974, 0.5777], ["C", 0.0002, 0.831, 0.578], ["C", 0.0009, 0.3365, 0.5769], ["Si", 0.1676, 0.6674, 0.537], ["Si", 0.3331, 0.9999, 0.5369], ["Si", 0.1671, 0.1669, 0.5367], ["Si", 0.3328, 0.4994, 0.5382], ["Si", 0.5001, 0.8341, 0.5372], ["Si", 0.5004, 0.3348, 0.537], ["Si", 0.667, 0.6667, 0.537], ["Si", 0.8354, 0.001, 0.5371], ["Si", 0.6652, 0.1658, 0.5366], ["Si", 0.8325, 0.499, 0.537], ["Si", 0.0003, 0.833, 0.5372], ["Si", 0.0009, 0.3346, 0.5366], ["C", 0.1667, 0.5, 0.5234], ["C", 0.3333, 0.8333, 0.5234], ["C", 0.1667, 1.0, 0.5234], ["C", 0.3333, 0.3333, 0.5234], ["C", 0.5, 0.6667, 0.5234], ["C", 0.5, 0.1667, 0.5234], ["C", 0.6667, 0.5, 0.5234], ["C", 0.8333, 0.8333, 0.5234], ["C", 0.6667, 1.0, 0.5234], ["C", 0.8333, 0.3333, 0.5234], ["C", 0.0, 0.6667, 0.5234], ["C", 0.0, 0.1667, 0.5234], ["Si", 0.1667, 0.5, 0.4826], ["Si", 0.3333, 0.8333, 0.4826], ["Si", 0.1667, 1.0, 0.4826], ["Si", 0.3333, 0.3333, 0.4826], ["Si", 0.5, 0.6667, 0.4826], ["Si", 0.5, 0.1667, 0.4826], ["Si", 0.6667, 0.5, 0.4826], ["Si", 0.8333, 0.8333, 0.4826], ["Si", 0.6667, 1.0, 0.4826], ["Si", 0.8333, 0.3333, 0.4826], ["Si", 0.0, 0.6667, 0.4826], ["Si", 0.0, 0.1667, 0.4826], ["C", 0.1667, 0.6667, 0.469], ["C", 0.3333, 0.0, 0.469], ["C", 0.1667, 0.1667, 0.469], ["C", 0.3333, 0.5, 0.469], ["C", 0.5, 0.8333, 0.469], ["C", 0.5, 0.3333, 0.469], ["C", 0.6667, 0.6667, 0.469], ["C", 0.8333, 0.0, 0.469], ["C", 0.6667, 0.1667, 0.469], ["C", 0.8333, 0.5, 0.469], ["C", 0.0, 0.8333, 0.469], ["C", 0.0, 0.3333, 0.469], ["Si", 0.1667, 0.6667, 0.4282], ["Si", 0.3333, 0.0, 0.4282], ["Si", 0.1667, 0.1667, 0.4282], ["Si", 0.3333, 0.5, 0.4282], ["Si", 0.5, 0.8333, 0.4282], ["Si", 0.5, 0.3333, 0.4282], ["Si", 0.6667, 0.6667, 0.4282], ["Si", 0.8333, 0.0, 0.4282], ["Si", 0.6667, 0.1667, 0.4282], ["Si", 0.8333, 0.5, 0.4282], ["Si", 0.0, 0.8333, 0.4282], ["Si", 0.0, 0.3333, 0.4282], ["C", 1.0, 0.5, 0.4148], ["C", 0.1667, 0.8333, 0.4148], ["C", 0.0, 0.0, 0.4148], ["C", 0.1667, 0.3333, 0.4148], ["C", 0.3333, 0.6667, 0.4148], ["C", 0.3333, 0.1667, 0.4148], ["C", 0.5, 0.5, 0.4148], ["C", 0.6667, 0.8333, 0.4148], ["C", 0.5, 1.0, 0.4148], ["C", 0.6667, 0.3333, 0.4148], ["C", 0.8333, 0.6667, 0.4148], ["C", 0.8333, 0.1667, 0.4148], ["Si", 1.0, 0.5, 0.3739], ["Si", 0.1667, 0.8333, 0.3739], ["Si", 0.0, 0.0, 0.3739], ["Si", 0.1667, 0.3333, 0.3739], ["Si", 0.3333, 0.6667, 0.3739], ["Si", 0.3333, 0.1667, 0.3739], ["Si", 0.5, 0.5, 0.3739], ["Si", 0.6667, 0.8333, 0.3739], ["Si", 0.5, 1.0, 0.3739], ["Si", 0.6667, 0.3333, 0.3739], ["Si", 0.8333, 0.6667, 0.3739], ["Si", 0.8333, 0.1667, 0.3739], ["C", 0.1667, 0.6667, 0.3603], ["C", 0.3333, 0.0, 0.3603], ["C", 0.1667, 0.1667, 0.3603], ["C", 0.3333, 0.5, 0.3603], ["C", 0.5, 0.8333, 0.3603], ["C", 0.5, 0.3333, 0.3603], ["C", 0.6667, 0.6667, 0.3603], ["C", 0.8333, 0.0, 0.3603], ["C", 0.6667, 0.1667, 0.3603], ["C", 0.8333, 0.5, 0.3603], ["C", 0.0, 0.8333, 0.3603], ["C", 0.0, 0.3333, 0.3603], ["H", 0.1667, 0.6667, 0.3372], ["H", 0.3333, 0.0, 0.3372], ["H", 0.1667, 0.1667, 0.3372], ["H", 0.3333, 0.5, 0.3372], ["H", 0.5, 0.8333, 0.3372], ["H", 0.5, 0.3333, 0.3372], ["H", 0.6667, 0.6667, 0.3372], ["H", 0.8333, 0.0, 0.3372], ["H", 0.6667, 0.1667, 0.3372], ["H", 0.8333, 0.5, 0.3372], ["H", 0.0, 0.8333, 0.3372], ["H", 0.0, 0.3333, 0.3372], ["Si", 0.0002, 0.5061, 0.0002], ["Si", 0.1717, 0.8353, 0.001], ["Si", 0.9944, 0.9945, 0.0026], ["Si", 0.1618, 0.3238, 0.9981], ["Si", 0.3309, 0.667, 0.9993], ["Si", 0.3308, 0.1665, 0.9993], ["Si", 0.4978, 0.5049, 0.9968], ["Si", 0.6664, 0.8338, 0.0028], ["Si", 0.5012, 0.0001, 0.0034], ["Si", 0.6592, 0.3252, 0.9978], ["Si", 0.8269, 0.6557, 0.9992], ["Si", 0.8294, 0.1642, 0.0011], ["C", 0.1683, 0.6681, 0.0144], ["C", 0.3355, 0.0034, 0.0141], ["C", 0.1639, 0.1632, 0.0143], ["C", 0.3282, 0.4969, 0.0109], ["C", 0.4969, 0.8302, 0.0149], ["C", 0.4965, 0.3362, 0.0117], ["C", 0.6653, 0.6653, 0.013], ["C", 0.8321, 1.0, 0.0155], ["C", 0.6656, 0.1651, 0.0148], ["C", 0.8294, 0.4935, 0.0137], ["C", 0.9982, 0.827, 0.0126], ["C", 0.9994, 0.3338, 0.0112], ["Si", 0.1672, 0.667, 0.0546], ["Si", 0.3339, 0.0012, 0.0548], ["Si", 0.1668, 0.1668, 0.0545], ["Si", 0.3323, 0.499, 0.0533], ["Si", 0.4989, 0.8322, 0.055], ["Si", 0.4995, 0.3345, 0.0532], ["Si", 0.6663, 0.6654, 0.054], ["Si", 0.8331, 0.0003, 0.0553], ["Si", 0.6666, 0.1669, 0.0549], ["Si", 0.8322, 0.4983, 0.054], ["Si", 0.9996, 0.8312, 0.0541], ["Si", 1.0, 0.3334, 0.0536], ["C", 0.1667, 0.5, 0.0678], ["C", 0.3333, 0.8333, 0.0678], ["C", 0.1667, 1.0, 0.0678], ["C", 0.3333, 0.3333, 0.0678], ["C", 0.5, 0.6667, 0.0678], ["C", 0.5, 0.1667, 0.0678], ["C", 0.6667, 0.5, 0.0678], ["C", 0.8333, 0.8333, 0.0678], ["C", 0.6667, 1.0, 0.0678], ["C", 0.8333, 0.3333, 0.0678], ["C", 0.0, 0.6667, 0.0678], ["C", 0.0, 0.1667, 0.0678], ["Si", 0.1667, 0.5, 0.1086], ["Si", 0.3333, 0.8333, 0.1086], ["Si", 0.1667, 1.0, 0.1086], ["Si", 0.3333, 0.3333, 0.1086], ["Si", 0.5, 0.6667, 0.1086], ["Si", 0.5, 0.1667, 0.1086], ["Si", 0.6667, 0.5, 0.1086], ["Si", 0.8333, 0.8333, 0.1086], ["Si", 0.6667, 1.0, 0.1086], ["Si", 0.8333, 0.3333, 0.1086], ["Si", 0.0, 0.6667, 0.1086], ["Si", 0.0, 0.1667, 0.1086], ["C", 0.1667, 0.6667, 0.1222], ["C", 0.3333, 0.0, 0.1222], ["C", 0.1667, 0.1667, 0.1222], ["C", 0.3333, 0.5, 0.1222], ["C", 0.5, 0.8333, 0.1222], ["C", 0.5, 0.3333, 0.1222], ["C", 0.6667, 0.6667, 0.1222], ["C", 0.8333, 0.0, 0.1222], ["C", 0.6667, 0.1667, 0.1222], ["C", 0.8333, 0.5, 0.1222], ["C", 0.0, 0.8333, 0.1222], ["C", 0.0, 0.3333, 0.1222], ["Si", 0.1667, 0.6667, 0.163], ["Si", 0.3333, 0.0, 0.163], ["Si", 0.1667, 0.1667, 0.163], ["Si", 0.3333, 0.5, 0.163], ["Si", 0.5, 0.8333, 0.163], ["Si", 0.5, 0.3333, 0.163], ["Si", 0.6667, 0.6667, 0.163], ["Si", 0.8333, 0.0, 0.163], ["Si", 0.6667, 0.1667, 0.163], ["Si", 0.8333, 0.5, 0.163], ["Si", 0.0, 0.8333, 0.163], ["Si", 0.0, 0.3333, 0.163], ["C", 1.0, 0.5, 0.1764], ["C", 0.1667, 0.8333, 0.1764], ["C", 0.0, 0.0, 0.1764], ["C", 0.1667, 0.3333, 0.1764], ["C", 0.3333, 0.6667, 0.1764], ["C", 0.3333, 0.1667, 0.1764], ["C", 0.5, 0.5, 0.1764], ["C", 0.6667, 0.8333, 0.1764], ["C", 0.5, 1.0, 0.1764], ["C", 0.6667, 0.3333, 0.1764], ["C", 0.8333, 0.6667, 0.1764], ["C", 0.8333, 0.1667, 0.1764], ["Si", 1.0, 0.5, 0.2173], ["Si", 0.1667, 0.8333, 0.2173], ["Si", 0.0, 0.0, 0.2173], ["Si", 0.1667, 0.3333, 0.2173], ["Si", 0.3333, 0.6667, 0.2173], ["Si", 0.3333, 0.1667, 0.2173], ["Si", 0.5, 0.5, 0.2173], ["Si", 0.6667, 0.8333, 0.2173], ["Si", 0.5, 1.0, 0.2173], ["Si", 0.6667, 0.3333, 0.2173], ["Si", 0.8333, 0.6667, 0.2173], ["Si", 0.8333, 0.1667, 0.2173], ["C", 0.1667, 0.6667, 0.2309], ["C", 0.3333, 0.0, 0.2309], ["C", 0.1667, 0.1667, 0.2309], ["C", 0.3333, 0.5, 0.2309], ["C", 0.5, 0.8333, 0.2309], ["C", 0.5, 0.3333, 0.2309], ["C", 0.6667, 0.6667, 0.2309], ["C", 0.8333, 0.0, 0.2309], ["C", 0.6667, 0.1667, 0.2309], ["C", 0.8333, 0.5, 0.2309], ["C", 0.0, 0.8333, 0.2309], ["C", 0.0, 0.3333, 0.2309], ["H", 0.1667, 0.6667, 0.254], ["H", 0.3333, 0.0, 0.254], ["H", 0.1667, 0.1667, 0.254], ["H", 0.3333, 0.5, 0.254], ["H", 0.5, 0.8333, 0.254], ["H", 0.5, 0.3333, 0.254], ["H", 0.6667, 0.6667, 0.254], ["H", 0.8333, 0.0, 0.254], ["H", 0.6667, 0.1667, 0.254], ["H", 0.8333, 0.5, 0.254], ["H", 0.0, 0.8333, 0.254], ["H", 0.0, 0.3333, 0.254], ["N", 0.8357, 0.6548, 0.6285], ["O", 0.1018, 0.9899, 0.7356], ["O", 0.3707, 0.9013, 0.9171], ["N", 0.5663, 0.739, 0.7274], ["O", 0.8025, 0.139, 0.9658], ["O", 0.7753, 0.1762, 0.8566], ["Ge", 0.0054, 0.6682, 0.6413], ["N", 0.0118, 0.7742, 0.784], ["N", 0.7082, 0.4989, 0.7765], ["N", 0.2546, 0.9065, 0.8371], ["Ge", 0.956, 0.3761, 0.7905], ["N", 0.5963, 0.1912, 0.9043], ["Si", 0.7071, 0.0011, 0.8519], ["O", 0.1187, 0.2389, 0.7247], ["N", 0.2971, 0.7301, 0.6864], ["Ge", 0.0145, 0.8062, 0.7449], ["Ge", 0.6819, 0.612, 0.6518], ["O", 0.6854, 0.8455, 0.6246], ["Ge", 0.377, 0.5771, 0.9371], ["Si", 0.7092, 0.3655, 0.7572], ["Si", 0.5614, 0.8071, 0.7611], ["O", 0.3942, 0.2929, 0.717], ["O", 0.538, 0.0187, 0.8081], ["N", 0.7342, 0.7719, 0.6744], ["O", 0.5279, 0.2223, 0.845], ["O", 0.0012, 0.5109, 0.6259], ["N", 0.3388, 0.1774, 0.6277], ["N", 0.1154, 0.2719, 0.6285], ["O", 0.9903, 0.0881, 0.7725], ["Ge", 0.8311, 0.8359, 0.8469], ["O", 0.842, 0.4329, 0.9251], ["O", 0.2121, 0.8536, 0.966], ["O", 0.6331, 0.4839, 0.6787], ["N", 0.5232, 0.9617, 0.8648], ["O", 0.2296, 0.4859, 0.912], ["O", 0.8395, 0.1901, 0.7951], ["Si", 0.6546, 0.813, 0.9041], ["Ge", 0.9677, 0.4847, 0.8545], ["Ge", 0.2786, 0.5982, 0.7795], ["O", 0.1335, 0.7649, 0.7281], ["O", 0.3026, 0.1486, 0.9639], ["O", 0.1998, 0.1925, 0.6755], ["Ge", 0.2613, 0.7309, 0.8442], ["O", 0.5059, 0.9777, 0.9659], ["Si", 0.9244, 0.5829, 0.943], ["N", 0.8256, 0.9845, 0.8268], ["O", 0.3184, 0.995, 0.7771], ["O", 0.7994, 0.4423, 0.8693], ["Ge", 0.6737, 0.2605, 0.8684], ["Si", 0.5292, 0.0068, 0.9009], ["O", 0.8675, 0.0567, 0.6611], ["Ge", 0.4456, 0.0352, 0.8383], ["Si", 0.1231, 0.6655, 0.7008], ["Si", 0.9503, 0.2186, 0.6466], ["O", 0.6679, 0.8548, 0.9678], ["O", 0.5026, 0.1785, 0.6758], ["Ge", 0.1953, 0.8479, 0.7985], ["Ge", 0.8534, 0.606, 0.8005], ["O", 0.5844, 0.203, 0.7662], ["N", 0.24, 0.7048, 0.8045], ["Ge", 0.3953, 0.833, 0.6526], ["Si", 0.3406, 0.8444, 0.9499], ["O", 0.8365, 0.717, 0.7312], ["Ge", 0.7473, 0.796, 0.7132], ["Si", 0.664, 0.3324, 0.9294], ["Si", 0.2597, 0.3044, 0.703], ["Si", 0.8469, 0.0424, 0.7919], ["Si", 0.4883, 0.0374, 0.7757], ["N", 0.9283, 0.4896, 0.8162], ["O", 0.4682, 0.6752, 0.7841], ["O", 0.7217, 0.9054, 0.774], ["O", 0.0484, 0.0064, 0.6269], ["N", 0.6475, 0.9632, 0.9178], ["O", 0.3542, 0.6895, 0.6277], ["O", 0.0069, 0.6683, 0.6784], ["N", 0.8045, 0.6171, 0.9628], ["O", 0.9709, 0.8592, 0.8711], ["O", 0.8286, 0.198, 0.6233], ["Ge", 0.3831, 0.6514, 0.7105], ["O", 0.795, 0.6781, 0.8287], ["O", 0.8618, 0.9868, 0.7205], ["O", 0.2822, 0.6267, 0.7424], ["O", 0.0136, 0.7267, 0.9228], ["O", 0.137, 0.4172, 0.7854], ["O", 0.0521, 0.5033, 0.713], ["O", 0.6301, 0.3017, 0.6257], ["O", 0.0912, 0.0372, 0.9159], ["O", 0.5018, 0.9205, 0.7558], ["O", 0.0186, 0.549, 0.966], ["O", 0.5285, 0.5286, 0.6281], ["Si", 0.6702, 0.9926, 0.953], ["O", 0.3211, 0.4741, 0.696], ["Ge", 0.1398, 0.1258, 0.9491], ["Si", 0.0143, 0.0757, 0.7382], ["N", 0.1737, 0.8197, 0.629], ["O", 0.6901, 0.3616, 0.722], ["O", 0.1585, 0.2959, 0.9622], ["O", 0.9782, 0.3316, 0.6714], ["N", 0.3347, 0.6883, 0.961], ["Si", 0.1969, 0.5252, 0.8795], ["Ge", 0.5508, 0.3275, 0.6985], ["Ge", 0.9254, 0.3199, 0.7087], ["O", 0.5704, 0.8951, 0.6696], ["O", 0.9873, 0.9942, 0.9676], ["O", 0.4964, 0.6752, 0.9094], ["N", 0.6272, 0.2831, 0.9635], ["N", 0.7044, 0.859, 0.8701], ["N", 0.5054, 0.5442, 0.9594], ["Ge", 0.9577, 0.8461, 0.9088], ["O", 0.619, 0.4549, 0.9194], ["N", 0.1204, 0.639, 0.8722], ["Si", 0.4873, 0.166, 0.6411], ["O", 0.8765, 0.3932, 0.7584], ["Si", 0.1813, 0.1607, 0.6411], ["Si", 0.6681, 0.5976, 0.9397], ["Si", 0.717, 0.9047, 0.6574], ["N", 0.7646, 0.7611, 0.9201], ["N", 0.4772, 0.0064, 0.6296], ["O", 0.3388, 0.6236, 0.8583], ["O", 0.0565, 0.3816, 0.8648]]}, "definitions": "The barrier for holes is the channel's valence edge less the insulator's, and that for electrons is the insulator's conduction edge less the channel's. By our own rule, the glass's valence edge passes over one filled level for every 20 anions, which in oxides usually puts it 0.2 to 0.7 eV under the highest, and with nitrogen can put it further. Its conduction edge passes over up to as many empty levels that are spread over fewer than ten atoms.", "run_times": ["r²SCAN and HSE06 on the channel's crystal (8 atoms): 8 s on 16 vCPUs (Intel Xeon).", "melt, quench and vibrations of the glass with PET-MAD, 6 runs (115 atoms): 1,892 to 2,692 s each on 4 vCPUs (AMD EPYC).", "r²SCAN relaxation of the glass in the DFT code, 4 runs (115 atoms): 152 to 1,312 s each on 16 vCPUs (AMD EPYC, Intel Xeon).", "levels of the glass in the DFT code, once with HSE06 and twice with dielectric-dependent PBE0, 4 runs (115 atoms): 278 to 734 s each on 16 vCPUs (AMD EPYC, Intel Xeon).", "r²SCAN relaxation of the glass in the DFT code, with no result, 2 runs: 545 to 793 s each on 16 vCPUs (AMD EPYC, Intel Xeon).", "melt and quench of the insulator on the channel with PET-MAD, 10 runs (288 atoms): 739 to 2,581 s each on 16 vCPUs (AMD EPYC, Intel Xeon).", "r²SCAN relaxation of the stack in the DFT code, 10 runs (384 atoms): 263 to 826 s each on 16 vCPUs (AMD EPYC, Intel Xeon)."]}